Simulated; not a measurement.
{"subject": "Segregation of Mo in place of W to the (211) twin boundary of WSi2 (C11b)", "series": ["Guests in place of W at the (211) twin boundary of WSi2 (C11b), in which the guest changes", "Mo in place of W at the grain boundaries of WSi2 (C11b), in which the boundary changes"], "method": "Plane-wave PAW r²SCAN, at a cutoff of 450 eV, with no spin–orbit coupling, zero-point energy or entropy. The periodic cell has 162 sites and one guest for every 0.85 nm² of the boundary, 8.4 Å from its images. Its size is fixed, and its second boundary, whose atoms are held, is 12.9 Å away. The learned potential PET-MAD proposed forms at the boundary from 29 starts. r²SCAN relaxed 3 of those forms, mostly the likeliest to be lowest. The perfect crystal, in a cell of 81 sites, was searched likewise. Throughout, the perfect crystal included, the guest replaces one W atom. It may prefer another sort of site, which isn't compared here. A guest beside a vacancy wasn't tried, and a large one may lie lower there. Relaxations ran to 0.015 eV/Å, looser than the program's default, on 4 k-points with a Gaussian smearing of 0.25 eV. Each energy is a single point on 27 k-points, at a smearing of 0.15 eV, with a search for lower electronic states, extrapolated to no smearing. In those the program solves a few k-points and interpolates to the rest, which isn't its default, and the search's trials take a coarser mesh. The other cells' meshes are about as dense. The other methods are such single points on r²SCAN's lowest structures, scaled to their own volume of WSi2: PBEsol (330 eV, lengths × 0.9988) and RPBE (330 eV, lengths × 1.011). Neighbours are an element's atoms up to 1.25 times as far as its nearest. A segregation energy is a form's energy less that of the guest's lowest form in the perfect crystal, so a negative one means that the boundary binds it. The perfect crystal's lowest form was also relaxed in r²SCAN in a cell of 432 sites. That changes its lowest energy by +0.00 eV in r²SCAN, +0.01 eV in PBEsol and +0.01 eV in RPBE, and the segregation energies count from there. Whether the guest would dissolve or precipitate isn't tested.", "known_errors": "In our tests on 6 cases in conducting compounds, twice the area moved the lowest segregation energy by 0.03 eV on average (3% of the mean size, and at most 0.05 eV), and the change in the work of separation by 0.02 eV on average (2% of the mean size, and at most 0.03 eV). Harder searches on other potentials found a form over 0.05 eV lower, in the bulk or at the boundary, in 1 of 20 random cases, and on the faces in 1 of 20. The wider cells were of NiAl, RuAl and TiN, the searches were in those, ZrN and TaN, and neither had a silicide or an antisite. In MoSi2 and WSi2 a defect's energy can converge slowly with the cell's size. So a weak binding's sign may differ at a lower coverage. ", "lab_check": "Too few measurements could be compared to pass or fail our segregation energies in conducting compounds. Against the only one, a loosely measured free energy in NiAl, r²SCAN bound the guest too strongly, by 438% of the measured size.", "clean_boundary": {"method": "r²SCAN", "crystal": "C11b", "disorientation_deg": 42.16, "energy_J_m2": 1.596, "excess_volume_A": 0.22, "work_of_separation_J_m2": 3.33, "roomiest_hole_radius_A": 2.23, "roomiest_hole_radius_in_the_bulk_A": 1.74, "repeat_in_coincidence_cells": 1, "found_by": "A search of 1,173 trials on interatomic potentials, ranked by the learned PET-MAD, varied the grains' slide, the boundary's number of atoms and its repeat, at the crystal's composition. r²SCAN relaxed the lowest candidates, and this is the lowest of those that ended soundly, or the simplest that ties with it."}, "in_the_perfect_crystal": [{"form": "in place of W", "r²SCAN": {"site_without_the_guest": {"neighbours": "10 Si at a mean 2.61 Å and 4 W at a mean 3.21 Å", "Voronoi_volume_A3": 13.4}, "guest_to_neighbours_A": {"Si": [2.61, 2.61, 2.61, 2.61, 2.61, 2.61, 2.61, 2.61, 2.61, 2.61], "W": [3.21, 3.21, 3.21, 3.21]}, "guest_Voronoi_volume_A3": 13.3, "largest_move_of_the_host_A": 0.0, "guest_Bader_charge_e": 0.18}}], "at_the_boundary": [{"form": "in place of W, 3.0 Å from the plane (the tightest site)", "such_places_per_nm2": 7.02, "r²SCAN": {"site_without_the_guest": {"neighbours": "9 Si at a mean 2.59 Å and 4 W at a mean 3.22 Å", "Voronoi_volume_A3": 13.8}, "guest_to_neighbours_A": {"Si": [2.48, 2.56, 2.58, 2.6, 2.6, 2.61, 2.61, 2.61, 2.61], "W": [3.19, 3.2, 3.22, 3.28]}, "guest_Voronoi_volume_A3": 13.8, "largest_move_of_the_host_A": 0.01, "guest_Bader_charge_e": 0.18, "segregation_energy_eV": -0.02}}, {"form": "in place of W, on the plane (the roomiest site)", "such_places_per_nm2": 3.51, "r²SCAN": {"site_without_the_guest": {"neighbours": "10 Si at a mean 2.65 Å and 4 W at a mean 3.30 Å", "Voronoi_volume_A3": 14.5}, "guest_to_neighbours_A": {"Si": [2.45, 2.49, 2.65, 2.65, 2.67, 2.67, 2.71, 2.74, 2.74, 2.76], "W": [3.28, 3.28, 3.34, 3.34]}, "guest_Voronoi_volume_A3": 14.4, "largest_move_of_the_host_A": 0.01, "guest_Bader_charge_e": 0.25, "segregation_energy_eV": 0.0}}, {"form": "in place of W, 1.6 Å from the plane", "such_places_per_nm2": 7.02, "r²SCAN": {"site_without_the_guest": {"neighbours": "9 Si at a mean 2.59 Å and 4 W at a mean 3.21 Å", "Voronoi_volume_A3": 14.1}, "guest_to_neighbours_A": {"Si": [2.48, 2.56, 2.58, 2.58, 2.6, 2.61, 2.62, 2.63, 2.63], "W": [3.15, 3.15, 3.22, 3.33]}, "guest_Voronoi_volume_A3": 14.0, "largest_move_of_the_host_A": 0.01, "guest_Bader_charge_e": 0.21, "segregation_energy_eV": 0.01}}], "lowest_form": {"segregation_energy_eV": {"r²SCAN": -0.02, "PBEsol": -0.03, "RPBE": -0.03}, "agreement": "In r²SCAN, PBEsol and RPBE the value is within 0.05 eV of zero."}, "cohesion": {"method": "The cell is parted at the weakest cut that was found for the clean boundary (others may be as weak) by 13 Å of vacuum, with a dipole correction, and relaxed. The change in the work of separation is the guest's energy on the faces less that in its lowest form at the boundary (Rice and Wang's measure), so a positive one strengthens it and a negative one embrittles it. This is ideal brittle parting, with no plasticity, and it matters only as far as the guest gathers there. r²SCAN relaxed 3 of the potential's forms on the faces.", "lab_check": "Too few measurements could be compared to pass or fail our changes to cohesion in conducting compounds. r²SCAN had the right sign for 0 of 2 guests that mechanical tests find to strengthen NiAl's boundaries, or for 2 of 2 with the guest left where the cut finds it. No other compound was checked.", "with_the_guest_in_its_lowest_form_on_or_just_under_either_face": {"form": "in place of W, 0.5 Å beneath the outermost plane of a face that ends in Si, though open to the vacuum", "r²SCAN": {"site_without_the_guest": {"neighbours": "7 Si at a mean 2.55 Å and 2 W at a mean 3.13 Å"}, "guest_to_neighbours_A": {"Si": [2.45, 2.52, 2.53, 2.54, 2.56, 2.57, 2.66], "W": [3.11, 3.19]}, "largest_move_of_the_host_A": 0.04, "guest_Bader_charge_e": 0.21, "change_in_work_function_eV": -0.03, "segregation_energy_eV": -0.16}, "change_in_work_of_separation_eV_per_guest": {"r²SCAN": -0.13, "PBEsol": -0.12, "RPBE": -0.12}, "at_this_coverage": {"r²SCAN": {"J_m2": -0.02, "percent_of_the_clean_work": -0.7}}, "agreement": "The methods agree on the sign. In r²SCAN, PBEsol and RPBE it lowers the work of separation of the boundary. They span 0.01 eV, or 8% of the largest."}, "with_the_guest_left_where_that_cut_finds_it": "That cut misses the guest, which stays 1.9 Å under a face."}, "structure": {"about": "The lowest form at the boundary, relaxed in r²SCAN, in Å, from the guest outwards. The boundary is normal to z.", "cell": [[9.336, 3.967, 0.0], [-2.873, 7.935, 0.0], [0.0, 0.0, 25.862]], "atoms": "Mo 0.00 0.00 0.00; Si -0.71 1.62 1.74; Si 0.70 0.87 -2.31; Si 2.10 1.41 0.51; Si -2.14 -1.40 -0.47; Si 2.13 -1.13 0.96; Si -2.17 1.14 -0.90; Si -0.05 -2.56 0.51; Si 0.71 -1.67 -1.88; Si 0.01 2.57 -0.47; W 2.86 -0.26 -1.38; W -1.45 -0.52 -2.81; W -2.90 0.23 1.39; Si -1.07 -0.80 2.96; W 1.34 0.43 2.96; Si 1.16 -2.07 2.95; Si -2.87 -2.34 1.75; Si 2.85 -2.83 -0.90; Si -1.44 2.05 -3.28; Si 2.87 2.30 -1.88; Si -1.46 -3.10 -2.31; Si -2.90 2.83 0.97; Si 1.09 3.17 2.96; W -0.75 4.20 1.39; W 0.70 3.44 -2.81; W 0.71 -4.22 -1.38; W 4.28 0.23 1.39; W 1.43 -0.78 -4.21; W 2.15 3.97 0.00; W -2.15 -3.97 0.00; Si -0.72 1.63 4.17; W -4.32 -0.26 -1.38; W -0.81 -3.54 2.96; Si 3.32 1.90 2.96; Si -0.74 0.36 -5.13; Si 4.31 -2.34 1.75; Si 3.57 0.61 -3.74; Si 1.42 -3.35 -3.74; Si 3.58 -1.92 -3.28; Si -3.86 1.90 2.96; Si 4.28 2.83 0.97; Si -3.61 0.61 -3.74; Si 1.43 1.79 -4.70; Si -3.60 -1.92 -3.28; Si -0.72 -2.18 -4.70; Si -4.31 2.30 -1.88; Si -4.33 -2.83 -0.90; Si 5.04 -1.40 -0.47; Si -5.07 1.41 0.51; W -2.90 0.23 4.53; Si 2.13 -1.13 4.95; Si -2.87 -2.34 4.17; W 0.00 0.00 5.91; Si 2.11 1.41 5.40; Si -0.05 -2.56 5.40; Si 2.85 4.84 -2.31; W -0.75 4.20 4.53; W 4.28 0.23 4.53; W 3.50 4.40 2.96; W 3.58 3.18 -4.21; W -0.73 2.92 -5.63; W -0.73 -4.75 -4.21; Si -2.90 2.83 4.95; W -3.61 -4.49 -2.81; W -2.89 -1.05 -5.63; Si 4.31 -2.34 4.17; Si -3.22 -4.76 2.96; Si 1.42 4.33 -5.13; Si -2.15 -1.40 6.38; Si 0.01 2.57 6.38; Si 2.12 0.09 -6.55; Si -2.89 -3.60 -5.13; Si 2.15 -2.45 -6.11; Si -2.88 1.52 -6.11; Si 4.28 2.83 4.95; W -0.02 -1.31 -7.02; W 4.30 -1.05 -5.63; Si -2.17 1.14 6.82; W 2.15 3.97 5.91; W -2.16 -3.97 5.91; Si -5.08 1.41 5.40; Si -0.04 -3.88 -6.55; Si 4.30 1.52 -6.11; Si 0.02 1.25 -7.53; Si -5.75 1.79 -4.71; W 2.13 2.66 -7.02; W 2.86 -0.26 7.30; Si 2.85 -2.83 6.82; Si 0.71 -1.67 7.80; Si 5.04 -1.40 6.38; Si -2.15 -0.17 -7.98; Si -5.06 0.09 -6.55; Si -2.13 -2.71 -7.53; Si 0.70 0.87 8.22; W 0.70 -4.22 7.30; W -4.32 -0.26 7.30; Si -4.33 -2.83 6.82; Si 2.86 2.30 7.80; Si 0.00 3.79 -7.98; W -1.45 -0.52 8.72; Si -1.46 -3.09 8.22; W -2.15 2.43 -8.40; W 2.87 -1.54 -8.40; W -2.18 -5.27 -7.02; Si -4.32 2.30 7.80; Si 0.69 -2.93 -8.76; Si 2.84 1.04 -8.76; W 0.70 3.44 8.72; Si 2.18 5.22 -7.53; Si 5.03 -0.17 -7.98; Si -1.45 2.05 9.19; W -4.31 -1.54 -8.40; Si -4.34 1.04 -8.76; Si 2.85 4.84 8.22; Si 1.04 -0.51 -9.97; Si 3.58 -1.92 9.19; Si -3.60 -1.92 9.19; Si -1.19 0.76 -9.97; W -1.37 -1.74 -9.97; W 1.43 -0.78 10.12; W 0.79 2.23 -9.97; Si 3.57 0.62 9.65; Si 1.42 -3.35 9.65; Si -3.61 0.62 9.65; W -3.61 -4.49 8.72; Si 1.43 1.79 10.62; Si -0.72 -2.18 10.62; Si -1.11 -4.48 -9.97; Si -3.35 -3.21 -9.97; Si 3.19 3.46 -9.97; Si -0.74 0.36 11.05; Si 0.96 4.73 -9.97; W 3.58 3.18 10.12; W -0.73 -4.75 10.12; Si 0.69 -2.93 -11.19; Si 2.84 1.04 -11.19; W 5.81 -1.74 -9.97; W -0.73 2.92 11.55; W -2.89 -1.05 11.55; Si 1.42 4.33 11.05; Si -2.89 -3.60 11.05; W -2.15 2.43 -11.54; W 2.87 -1.54 -11.54; Si -4.34 1.04 -11.19; Si -2.15 -0.17 -11.96; Si -5.75 1.79 10.62; W 4.30 -1.05 11.55; W -4.31 -1.54 -11.54; Si 2.15 -2.45 12.03; Si -2.88 1.52 12.03; Si 0.02 1.25 -12.42; Si 0.00 3.79 -11.96; Si 2.12 0.09 12.46; Si 4.30 1.52 12.03; Si -2.13 -2.71 -12.42; Si 5.03 -0.17 -11.96; W -0.02 -1.31 12.93; Si -0.04 -3.88 12.46; W 2.13 2.66 12.93; Si -5.06 0.09 12.46; Si 2.18 5.22 -12.42; W -2.18 -5.27 12.93"}, "run_times": ["relaxations with the learned potential PET-MAD, which propose the guest's sites, 3 runs (81 to 162 atoms): 63 to 229 s each on 16 vCPUs (AMD EPYC).", "r²SCAN relaxation, 13 runs (81 to 162 atoms): 49 to 783 s each on 8 vCPUs (AMD EPYC, Intel Xeon).", "r²SCAN single point, with a search for lower electronic states, in the DFT code, 4 runs (81 atoms): 245 to 463 s each on 8 vCPUs (AMD EPYC, Intel Xeon).", "PBEsol stresses of the perfect crystal, for its lattice, in the DFT code (3 atoms): 22 s on 16 vCPUs (AMD EPYC).", "PBEsol single point, with a search for lower electronic states, in the DFT code, 4 runs (81 atoms): 85 to 254 s each on 8 vCPUs (AMD EPYC, Intel Xeon).", "RPBE stresses of the perfect crystal, for its lattice, in the DFT code (3 atoms): 25 s on 16 vCPUs (AMD EPYC).", "RPBE single point, with a search for lower electronic states, in the DFT code, 4 runs (81 atoms): 80 to 147 s each on 8 vCPUs (AMD EPYC).", "r²SCAN single point, with a search for lower electronic states, in the DFT code, 7 runs (162 atoms): 712 to 2,427 s each on 16 vCPUs (AMD EPYC, AMD EPYC 9755, Intel Xeon).", "PBEsol single point, with a search for lower electronic states, in the DFT code, 2 runs (162 atoms): 212 to 249 s each on 16 vCPUs (AMD EPYC).", "RPBE single point, with a search for lower electronic states, in the DFT code, 2 runs (162 atoms): 262 to 358 s each on 16 vCPUs (AMD EPYC).", "PBEsol single point, with a search for lower electronic states, in the DFT code, 5 runs (162 to 432 atoms): 22 to 31 s each on one H100.", "RPBE single point, with a search for lower electronic states, in the DFT code, 5 runs (162 to 432 atoms): 26 to 31 s each on one H100.", "r²SCAN relaxation (432 atoms): 16 s on one H100.", "r²SCAN single point, with a search for lower electronic states, in the DFT code, 2 runs (432 atoms): 64 s each on one H100."]}